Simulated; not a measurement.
{"fragment": "AlH(CH3)2", "formula": "AlC2H7", "face": "RhAl(110)", "about": "Part of a network of reactions for the thermal atomic layer deposition of RhAl on itself. The slab was cut from the crystal at rev-vdW-DF2's lattice (a = 2.990 Å), and is 6.4 Å thick, with its lowest 50% of atoms held and Al and Rh outermost. In rev-vdW-DF2 it had the lowest surface energy of 8 endings of 5 low-index faces that aren't polar, each in its smallest cell, at chemical potentials midway between those of the film's equilibria with its two neighbouring solids. In rev-vdW-DF2's tests of this slab with Cl, CO and an adatom, a finer k-mesh than the energies' moved an energy of adsorption by up to 0.04 eV (2.3%), a wider cell (where the site was the same) by 0.009 eV (0.5%), and more held layers by 0.06 eV (3.7%), where the percentages are of those energies' mean size.", "method": "Plane-wave PAW DFT. rev-vdW-DF2 made the structures and vibrations, from starts that learned potentials proposed, and r²SCAN+rVV10, optB88-vdW and RPBE are single points on those structures. optB88-vdW is close kin to rev-vdW-DF2, so their agreement shows little, and RPBE has no dispersion, so it binds large fragments too weakly. A star marks what is adsorbed. Each fragment is alone in its cell on a clean face, where a film that grows is crowded and rough. Energies are electronic, with no zero-point energy unless they say so. The slab is Al32Rh32, with its lowest 32 atoms held, in a cell of 1.01 nm² by 25 Å, with a dipole correction. Its k-mesh is 2×2 shifted for structures and 3×3 for energies, which are extrapolated from a Gaussian smearing of 0.2 eV. Each energy had a search for lower electronic states. rev-vdW-DF2's also tested for a magnet, and the other methods have spin only where it found one. Free molecules and solids were relaxed in rev-vdW-DF2 too, in cells and meshes of their own, and each method has one cutoff for them and the slab. Atoms count as bonded within 1.22 times the sum of their covalent radii plus 0.1 Å, and hollows of different stacking aren't told apart. Wavenumbers are with the slab held still, so by the reduced mass the stretch of a bond to one of its atoms is too low, by up to about half where that atom is much the lighter.", "search": "The learned potential PET-MAD relaxed 112 starts, which were made by bringing the free molecule down onto the face, and as that could put its centre on the slab, 48 more that were docked. It then tried 64 changes to the lowest. Another learned potential relaxed 144 more starts. DFT relaxed 6 of the proposed structures.", "known_errors": ["Against 9 binding energies of H, O and small molecules on Ru, Rh and Ir, derived from measurements, the mean absolute error was 0.33 eV (29% of the mean size) in rev-vdW-DF2, 0.49 (43%) in r²SCAN+rVV10, 0.33 (29%) in optB88-vdW and 0.29 (25%) in RPBE. In rev-vdW-DF2, all of them were too strong. RPBE's error is mostly that of NH₃ and two alkanes, which it binds too weakly or not at all. In rev-vdW-DF2, 7 differences between them of over 0.2 eV (0.61 on average) were 25% off, and 100% had the right sign. So rev-vdW-DF2 missed our pass mark (0.2 eV and 25%, with differences under 50% off and 85% right in sign). Trends between faces are barely tested. No measured case had a halogen, a precursor or a large ligand, or was on Mo or a compound.", "In all 26 whole reactions that were checked against tabulated enthalpies (of metal halides, carbonyls and RuO₄), all four methods put the way from the gaseous precursor to the film too far uphill, by a mean 1.6 to 1.9 eV a molecule (47% to 57% of the mean size). Their spread doesn't show this error, and how it's shared among the steps is unknown.", "A random 75 early fragments were searched again, about three times as hard and from another seed. In rev-vdW-DF2 that found a state over 0.1 eV lower (3% of a mean formation energy) in 6 of them, by at most 0.8 eV. The larger ones among them had had about 50 to 65 starts on PET-MAD, where later ones have 112."], "first_starts_that_became_something_else_on_PET-MAD": {"Al(CH3)2* + H*": 6}, "adsorption_energy_eV": {"reaction": "AlH(CH3)2(g) → AlH(CH3)2*", "rev-vdW-DF2": -2.43, "r²SCAN+rVV10": -2.72, "optB88-vdW": -2.36, "RPBE": -1.69, "range": "1.03 eV, 45% of their mean size (0.36 eV without RPBE)", "signs": "agree"}, "formation_energy_eV": {"reaction": "Al(solid) + 2 CH4(g) → AlH(CH3)2* + 0.5 H2(g)", "rev-vdW-DF2": -0.64, "r²SCAN+rVV10": -0.76, "optB88-vdW": -0.75, "RPBE": 0.12, "range": "0.88 eV, 155% of their mean size (0.12 eV without RPBE)", "signs": "differ, but only by RPBE's"}, "desorption": {"about": "Whole, by detailed balance with an ideal gas, assuming that every collision sticks with no barrier, on 15 sites a nm². It may react sooner. The adsorbate's atoms vibrate harmonically on a rigid slab, with imaginary modes and those under 50 cm⁻¹ raised to that, which understates the entropy of what is loosely bound.", "°C": [200, 300, 400], "rev-vdW-DF2_zero_point_change_on_adsorbing_eV": 0.01, "free_energy_of_adsorption_at_10_Pa_eV": {"rev-vdW-DF2": [-1.16, -0.91, -0.66], "r²SCAN+rVV10": [-1.45, -1.19, -0.94], "optB88-vdW": [-1.1, -0.84, -0.59], "RPBE": [-0.42, -0.17, 0.08]}, "log10_rate_constant_per_s": {"rev-vdW-DF2": [-8.3, -4.0, -1.0], "r²SCAN+rVV10": [-11.4, -6.5, -3.1], "optB88-vdW": [-7.6, -3.4, -0.5], "RPBE": [-0.5, 2.5, 4.6], "range": [10.9, 9.0, 7.7], "range_without_RPBE": [3.8, 3.1, 2.6]}}, "in_rev-vdW-DF2": {"bonded": "Al to 2 Al and 2 Rh; H to 1 Rh", "bonds_to_the_slab_Å": {"Al1–Rh(s)": [2.62, 2.67], "Al1–Al(s)": [3.01, 3.01], "H10–Rh(s)": [1.64]}, "own_bonds_Å": {"Al1–C2": 1.99, "Al1–C6": 1.99}, "bader_charge_e": 0.34, "bader_charges_e": {"Al1": 2.11, "C2": -0.71, "C6": -0.71}, "work_function_eV": {"clean": 5.05, "with_it": 5.04}, "d_band_centre_of_the_bonded_atoms_when_clean_eV": -1.61, "largest_move_of_a_slab_atom_Å": 0.15, "wavenumbers_cm-1": "35 73 76 103 115 144 147 152 219 256 551 554 583 604 638 654 695 1169 1177 1378 1381 1388 1391 1757 2900 2901 2967 2968 2983 2985", "poses_and_their_eV_above_it_on_the_structures_mesh": [["Al to 2 Al and 2 Rh; H to 1 Rh", 0.0], ["Al to 1 Al and 2 Rh; C to 1 Rh; H to 1 Rh", 0.29], ["Al to 2 Al and 1 Rh; H to 1 Rh", 0.44]], "structure_Å": "Al1 0.00 0.00 2.09; C2 -1.42 0.87 3.18; H3 -2.10 1.57 2.66; H4 -2.04 0.09 3.64; H5 -0.93 1.44 3.99; C6 1.29 -1.04 3.18; H7 1.66 -0.39 3.99; H8 0.77 -1.90 3.64; H9 2.18 -1.45 2.67; H10 1.13 1.60 1.56; Al(s) -1.71 1.30 -0.02; Al(s) 1.80 -1.18 -0.02; Rh(s) -0.80 -1.13 -0.14; Rh(s) 0.93 1.31 -0.04"}, "notes_on_the_results": {"doubts": ["It is 0.44 eV higher in rev-vdW-DF2 in the lowest pose found with no bond past the usual limit."]}, "run_times": ["a search for a fragment's poses with the learned potential PET-MAD (74 atoms): 1,242 s on 16 vCPUs (Intel Xeon).", "relaxations with a learned potential, and not DFT (74 atoms): 29 s on one shared H100.", "rev-vdW-DF2 relaxation of a slab, 7 runs (64 to 74 atoms): 21 to 650 s each on 16 vCPUs (AMD EPYC, Intel Xeon).", "rev-vdW-DF2 single point on a slab, with a search for lower electronic states, 3 runs (64 to 74 atoms): 12 to 165 s each on 16 vCPUs (AMD EPYC).", "r²SCAN+rVV10 single point on a slab, with a search for lower electronic states, 2 runs (64 to 74 atoms): 72 to 211 s each on 16 vCPUs (AMD EPYC).", "optB88-vdW single point on a slab, with a search for lower electronic states, 2 runs (64 to 74 atoms): 21 to 46 s each on 16 vCPUs (AMD EPYC).", "RPBE single point on a slab, with a search for lower electronic states, 2 runs (64 to 74 atoms): 18 to 40 s each on 16 vCPUs (AMD EPYC).", "rev-vdW-DF2 force constants of an adsorbate by finite differences in the DFT code, 2 runs (74 atoms): 282 to 346 s each on 16 vCPUs (AMD EPYC)."]}